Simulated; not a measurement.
{"formula": "BaInAs", "space_group": "Pnma", "property": "optical response and colour of a metal", "method": {"name": "r²SCAN+rVV10", "program": "dft", "known_error": "In our tests on 21 metals, its reflectance near 633 nm missed the measured one by 4 percentage points in the median, but by 19 to 28 in copper, TiN and AuAl₂, and in an earlier test by 38 in VN."}, "notes": ["The spectrum is that of independent particles, without local fields or spin–orbit coupling. The free electrons' damping isn't calculated, but taken as 0.1 eV. The transitions between bands are smeared by 0.1 eV, and their lifetimes, which would smooth peaks and dips, are left out.", "A reflectance is a flat surface's at normal incidence, and the colour is that of its mirror reflection in daylight. They and ε are means over polarisations. The film is free-standing and has that mean ε, and the sunlight is AM1.5G. The sphere is far smaller than the wavelength, and a value for a range is a mean over photon energy."], "caution": "Some of these results are doubtful; see the notes after them.", "values": {"unscreened_plasma_energy_of_free_electrons_eV": null, "polarisation_of_plasmon_and_onset": "none, as they are those of the mean ε", "lowest_plasmon_eV": null, "interband_onset_eV": null, "reflectance_percent": {"450 nm": 43, "550 nm": 43, "633 nm": 42, "650 nm": 41}, "permittivity_at_633_nm": {"ε1": 15, "ε2": 14}, "interband_ε2": {"0.5 eV": 14, "0.75 eV": 7.0, "1 eV": 6.1, "1.25 eV": 4.8, "1.5 eV": 5.6, "2 eV": 15, "3 eV": 13, "5 eV": 6.6}, "colour_CIELAB": {"L*": 71, "a*": -1, "b*": -1, "C*": 1}, "sunlight_absorbed_by_an_opaque_piece_percent": 60, "daylight_through_a_10_nm_film_percent": 27, "width_of_hyperbolic_range_eV": 0.0, "absorption_of_a_small_sphere_in_water_um2_per_um3": {"400 to 700 nm": 11, "700 to 1350 nm": 3.7}, "mean_interband_ε2_from_800_to_2500_nm": 6.8}, "structure": {"cell": {"a": 7.855, "b": 5.062, "c": 9.541}, "sites": [["Ba", "4c", 0.1338, 0.25, 0.1631], ["In", "4c", 0.4924, 0.25, 0.9243], ["As", "4c", 0.1558, 0.25, 0.8237]], "relaxed_in": "r²SCAN+rVV10", "starting_structure": "a calculated one from the Open Quantum Materials Database"}, "ground_state": {"method": "r²SCAN+rVV10", "program": "dft", "energy_above_hull_meV_per_atom": 0, "magnetic_order": "none"}, "notes_on_the_results": {"notes": ["In this method it is a semimetal, whose few free carriers depend on how the Fermi level is smeared. Their plasma energy comes out about 1.2 eV (0.9 along a, 1.5 along b and 1.0 along c), which is too rough to count as a value, and the plasmon gets none either.", "Up to 8 eV, the mean ε₂ of the transitions between bands has a local peak of 16 at 2.2 eV. It is already over 1 at 0.3 eV, the lowest energy that is looked at, so no onset is given.", "At 633 nm, by axis, ε is 18 + 19i along a, 6.5 + 6.3i along b and 21 + 17i along c. Depending on the polarisation, it reflects 49% along a, 29% along b and 48% along c, a contrast of 20 points.", "The absorption of a small sphere of it in water has no strong, clear peak between 0.5 and 5 eV, but rises to 72 μm² per μm³ by 5 eV. The sphere's plasmon needs ε₁ near −3.5 and a small ε₂.", "From 3.22 eV to 5.28 eV, ε₁ is negative for one polarisation and positive for another, and that is the widest of several such stretches. But to count as hyperbolic it has to be larger in size than ε₂ in both, and no such range is 0.05 eV wide. Within that stretch it comes nearest at 4.01 eV, where ε is −0.89 + 9.0i along a, 2.3 + 9.2i along b and −3.6 + 15i along c."]}, "run_times": {"this_property": ["r²SCAN+rVV10 single point with independent-particle optics (12 atoms, 168 k-points, 84-point k-mesh for the optics, 198 bands, k·p interpolation between the k-points): 49 s on 16 vCPUs (AMD EPYC)."]}}